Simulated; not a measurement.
{"formula": "Li2SeBr6", "space_group": "P-31m", "property": "refractive index and optical absorption", "method": {"name": "r²SCAN+rVV10 by independent particles, moved to HSE06's gap, without excitons, local fields, phonons or spin–orbit coupling", "program": "dft", "known_error": "In our tests on 54 crystals with direct gaps over 1.2 eV, it missed the refractive index measured below the gap by 3% on average, while Abbe numbers were about a quarter too high, and absorption near the edge was often only half the measured."}, "notes": ["Local fields would lower the index and the absorption most for light polarised perpendicular to its layers. In our tests on four layered semiconductors, that index less the one within the layers was 0.2 to 0.6 too high, so a large birefringence may be half the real one, and a small one many times too small or of the wrong sign.", "The onsets share the error of HSE06's gap. In our tests on 150 semiconductors to which it gave 1 to 4 eV, HSE06 missed the measured gap by 0.3 eV on average, and was up to about 1 eV too narrow in ionic ones.", "Coordinates of k are in the reciprocal axes of the conventional cell.", "The remaining notes are on the crystal's structure and ground state.", "The gap of a halide in r²SCAN+rVV10 is typically 25 to 35% too narrow, by our tests."], "caution": "Some of these results are doubtful; see the notes after them.", "structure": {"cell": {"a": 6.572, "c": 6.267}, "sites": [["Li", "2c", "1/3", "2/3", 0], ["Se", "1a", 0, 0, 0], ["Br", "6k", 0.3212, 0, 0.2396]], "relaxed_in": "r²SCAN+rVV10", "starting_structure": "a calculated one, made by putting other elements into a structure from the Materials Project or the Crystallography Open Database and relaxing it with the learned potential PET-OMat"}, "values": {"refractive_index_at_long_wavelengths": 2.45, "electronic_permittivity": 6.02, "refractive_index_at_589_nm": 2.76, "refractive_index_at_589_nm_by_polarisation": {"across c": 2.8, "along c": 2.68}, "birefringence_at_long_wavelengths": 0.075, "birefringence_at_589_nm": 0.119, "abbe_number": 5.0, "onset_of_direct_absorption_at_1_per_μm_eV": 3.0, "onset_above_band_gap_eV": 0.02, "onset_of_direct_absorption_at_10_per_μm_eV": 3.02, "direct_absorption_at_589_nm_per_μm": 0, "efficiency_of_an_ideal_solar_cell_0.5_μm_thick_by_direct_absorption_percent": 4.6}, "ground_state": {"method": "r²SCAN+rVV10", "program": "dft", "energy_above_hull_meV_per_atom": 5, "magnetic_order": "none"}, "notes_on_the_results": {"notes": ["Every transition is moved up by 0.49 eV, which makes the least direct gap 3.00 eV, as in HSE06. That is also its band gap, to within 0.02 eV.", "The transition across r²SCAN+rVV10's least direct gap, at a point near k = (0.19, 0, 0.5), is allowed: its Kane energy 2|p|²/m is 1.41 eV, as a mean over polarisations (1.6 across c and 1.0 along c).", "Up to 10 eV, the mean ε₂, smoothed by 0.1 eV, has peaks of 12 at 3.4 eV and 15 at 4.1 eV.", "Sunlight (AM1.5G) offers 2.0 mA/cm² above the band gap of 2.98 eV, of which a film 500 nm thick on a mirror, with no reflection at its front, absorbs 1.9. With only the radiative loss of a perfect absorber with that gap, a film's efficiency would be 4.6%.", "Spin–orbit coupling, which is left out, narrows the least direct gap by 0.22 eV, and may move the onsets by as much.", "The remaining notes are on the crystal's structure and ground state.", "The crystal lies 5 meV per atom above another structure of this formula, one from our own calculations in space group R-3."]}, "run_times": {"this_property": ["HSE06 single point with band energies (9 atoms, 4×4×4 k-mesh, bands at 4 k-points): 18 s on 16 vCPUs (Intel Xeon).", "r²SCAN+rVV10 single point with independent-particle optics (9 atoms, 81 k-points, 75 bands, k·p interpolation between the k-points): 40 s on 4 vCPUs (AMD EPYC).", "r²SCAN+rVV10 single point with independent-particle optics (9 atoms, 81 k-points, 1 k-point for the optics, 19 empty bands): 17 s on 4 vCPUs (AMD EPYC).", "Together these used 8.6 vCPU-minutes."]}}